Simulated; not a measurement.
{"formula": "NiSiF6", "space_group": "P-31c", "property": "effective masses", "method": {"name": "r²SCAN+U without spin–orbit coupling or phonons, as the bare bands' conductivity masses, averaged over each edge's carriers at 300 K", "program": "The DFT code and BoltzTraP2 26.3.1"}, "notes": ["A carrier's mass is the harmonic mean over directions.", "The distance to the next band is the least at one k-point, among the states within 0.1 eV of the edge.", "The moments are held in their order, which a real crystal may have lost at 300 K. Another order, even of nearly the same energy, can halve or double a heavy mass.", "Values are capped at 50 mₑ. A heavier mass is only rough, and the interpolation's noise can make it far too light.", "These masses can depend strongly on the U, and with the same U two codes differed by a quarter in one of our tests. Real carriers in such a crystal may hop as small polarons, which are left out.", "Coordinates of k are in the reciprocal axes of the conventional cell.", "The remaining notes are on the crystal's structure and ground state.", "In our tests on five chlorides and bromides, the gap in r²SCAN with a U was up to 1.5 eV too narrow. We have tested no fluoride, whose gap may be several eV too narrow.", "r²SCAN+U can choose the wrong magnetic order, or give one to a crystal that really has none."], "caution": "Some of these results are doubtful; see the notes after them.", "structure": {"cell": {"a": 4.681, "c": 8.726}, "sites": [["Ni", "2c", "1/3", "2/3", 0.25], ["Si", "2b", 0, 0, 0], ["F", "12i", 0.0107, 0.3009, 0.1121]], "relaxed_in": "r²SCAN+U (U = 2.4 eV on Ni)", "starting_structure": "a calculated one from the Alexandria database"}, "values": {"electron_mass_mₑ": "over 50", "electron_masses_by_direction_mₑ": {"in the ab plane": "over 50", "along c": "over 50"}, "electron_density_of_states_mass_mₑ": 41, "effective_density_of_conduction_states_at_300_K_per_cm3": 6.5e+21, "conduction_bottom_at": "near k = (0.33, 0.33, 0.2)", "distance_to_the_next_conduction_band_of_its_spin_eV": 0.0, "hole_mass_mₑ": 32, "hole_masses_by_direction_mₑ": {"in the ab plane": 25, "along c": "over 50"}, "hole_density_of_states_mass_mₑ": 38, "effective_density_of_valence_states_at_300_K_per_cm3": 6e+21, "valence_top_at": "near k = (0.48, 0.05, 0.2)", "distance_to_the_next_valence_band_of_its_spin_eV": 0.0}, "ground_state": {"method": "r²SCAN+U", "program": "dft", "energy_above_hull_meV_per_atom": 20, "magnetic_order": "antiferromagnetic", "kind_of_order_is_decided_in_this_method": false}, "notes_on_the_results": {"notes": ["Electrons, whose edge lies at a point near k = (0.33, 0.33, 0.2): 86 mₑ in the ab plane and 370 along c, with a harmonic mean of 120. Their density-of-states mass, with all bands and valleys, is 40.8 mₑ. At the edge's own wavevector, the next band of its spin lies 0.06 eV higher. Among the states within 0.1 eV of the edge, that vertical distance falls to zero.", "Holes, whose edge lies at a point near k = (0.48, 0.05, 0.2): 25.0 mₑ in the ab plane and 72 along c, with a harmonic mean of 32.0. Their density-of-states mass, with all bands and valleys, is 38.4 mₑ. At the edge's own wavevector, the next band of its spin lies 0.04 eV lower. Among the states within 0.1 eV of the edge, that vertical distance falls to zero.", "HSE06 puts the valence top at M, so the holes' masses may differ from these.", "The remaining notes are on the crystal's structure and ground state.", "The crystal lies 20 meV per atom above another structure of this formula, one built by analogy with a form of NiSnF₆, in space group R-3.", "The magnetic order is undecided, since the lowest states are too close to rank with confidence.", "The gap depends on the order: in r²SCAN+U and on the same k-points, another state, with a net moment of 2.0 μB per formula unit, has a gap that is 0.17 eV narrower."], "on_the_method": {"known_error": "We have no test on magnets or on bands as narrow as its electrons' and holes', whose masses depend strongly on the functional and the U, and whose real carriers often hop as small polarons."}}, "run_times": {"this_property": ["r²SCAN+U single point with band energies, 5 runs (16 atoms, 320 k-points, spin-polarised): from 11 s (bands at 1 k-point) to 53 s (bands at 320 k-points) on 16 vCPUs (AMD EPYC), summing to 2.4 min.", "BoltzTraP2, band interpolation and Boltzmann transport (16 atoms, 12 bands, 61 irreducible k-points): 7 s on 4 vCPUs (AMD EPYC).", "Together these used 39 vCPU-minutes."]}}